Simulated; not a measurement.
{"material": "I4/mmm In(101) on P-4m2 AlInP₂(100) [zincblende (110)]", "family": "metals on semiconductors and insulators", "design": {"substrate": "AlInP2", "film": "In", "fit": 1}, "method": "One abrupt interface between two stoichiometric slabs in vacuum, at 0 K, with the film strained to the substrate. Indices are on the axes of each space group's standard setting. Each crystal was relaxed beforehand in r²SCAN+rVV10 in VASP. The learned potential PET-MAD ranked its faces and endings, and with D3 chose the arrangement, and but for magnetic metals and some other magnets set the film's thinning and inner displacements and each slab's far face, which DFT holds as they are. r²SCAN+rVV10 in our DFT code (PAW, 480 eV, dipole correction) relaxed up to 6 Å on each side of the interface, and the same atoms of each slab alone, for up to three pairs of endings. The values are those of the pair with the highest work of separation less the cost of its two cuts, which is the potential's less what the bare slabs gain in DFT. Band edges are those of the unstrained bulk crystals in HSE06, plus any spin–orbit shift from r²SCAN in VASP, lined up by the atoms' potentials in each slab's middle, and followed to the interface along any field there.", "check_against_measurements": {"summary": "The barriers were compared with published measurements on 249 pairs, whatever face was measured and with a pair's two barriers related by its measured gap, and were 0.45 eV off for electrons and 0.53 for holes (root mean square), with the largest misses on wide gaps. Their differences between two substrates under one metal beat predicting none, though for electrons only narrowly without the gaps of over 5 eV, but those between two metals on one substrate didn't: they were 0.44 eV off against 0.38, though 70% of those measured at 0.2 eV or more had the right sign. The works were compared with those of 62 pairs, mostly from liquid drops on ceramics or glass and then raised by 28% (the median by which the solid metals' calculated surface energies exceed their liquids' measured surface tensions), and were 0.76 J/m² too high on average, most of all on nitrides, SiC and diamond, and their differences were worse than predicting none (1.04 against 0.54 J/m²). The dipole is unchecked. Where two metals' barriers were calculated to differ by 0.65 eV or more, the measured difference was typically a third of that, so a ranking of metals is the calculation's, and may not hold in real contacts. The 25 electron barriers that were calculated at 0.6 eV or less, with 1.5 eV or more for holes, were 0.5 eV too low on average. About a fifth of the library was added after this comparison: most of its magnets, ordered alloys and semimetals, every crystal of over 24 atoms, and those with Pr, Nd or a noble gas. Eleven electron barriers with those metals, seven of them Cr's, were then 0.77 eV off, or 0.43 without Cr on BN, which was 2.2 eV too low. Three more were stopped unfinished.", "properties": {"electron barrier": {"bar": "missed, with an error in a change of substrate of 0.63 eV, against a bar of 0.40 and 1.31 for predicting no change", "least_change_taken_as_resolved": "0.65 eV"}, "hole barrier": {"bar": "missed, with an error in a change of substrate of 0.80 eV, against a bar of 0.40 and 1.71 for predicting no change", "least_change_taken_as_resolved": "0.8 eV"}}, "failed": {"a barrier's change between two metals on one substrate": "an error of 0.44 eV, against a bar of 0.40 and 0.38 for predicting no change", "work of separation": "an error in a change of 1.04 J/m², against a bar of 0.45 and 0.54 for predicting no change"}}, "warnings": ["Under this face, AlInP₂'s ordered cell has planes with unlike shares of In and Al, where a random alloy's are alike. So its bare levels and the values belong to this ordering and ending, and needn't be the alloy's.", "AlInP₂ is a small ordered cell, which stands for a crystal whose mixed atoms are usually disordered. Its gap and band edges may differ from a random one's by a few tenths of an eV.", "Nothing tests how far the two crystals would react in time, or whether this interface could be grown. Other faces, endings or oxygen contents can give very different values."], "caution": "Some of these results are doubtful; see the notes after them.", "substrate": {"formula": "AlInP2", "space_group": "P-4m2", "face": "(100)", "cells_in_the_ending": 1, "outer_planes_before_relaxing": "InP, AlP at 2.0 Å", "on_the_relaxed_bare_face": "each element's outermost atom lies at a depth of 0.0 Å for P, 0.6 Å for In and 2.1 Å for Al", "hse06_gap_eV": 2.19, "r2scan_rvv10_gap_without_spin_orbit_coupling_eV": 1.84, "spin_orbit_coupling_included": true, "bare_ionisation_energy_eV": 5.78, "bare_electron_affinity_eV": 3.59}, "film": {"formula": "In", "space_group": "I4/mmm", "face": "(101)", "cells_in_the_ending": 1, "outer_planes_before_relaxing": "In, In at 2.7 Å", "note": "The lattice lengths are the unstrained crystal's, and the bare levels the strained film's.", "bare_work_function_eV": 4.01}, "fit": "12 cells of In(101) on 5 of AlInP₂(100), with [010] along [02-1], in 113.7 Å² and 160 atoms; the film is strained by +0.6% and −1.1% in the plane and +0.7% along its normal", "values": {"electron_barrier_eV": 1.27, "hole_barrier_eV": 0.91, "work_of_separation_J_per_m2": 0.9, "shortest_distance_across_A": 2.56, "interface_dipole_eV": -0.85}, "standard_errors": {}, "definitions": {"electron_barrier_eV": "The substrate's conduction edge less the Fermi level.", "hole_barrier_eV": "The Fermi level less the substrate's valence edge.", "work_of_separation_J_per_m2": "The energy to part the interface into two relaxed slabs, with the film still strained.", "shortest_distance_across_A": "The shortest distance between an atom of the substrate and one of the film.", "interface_dipole_eV": "How far joining raises the film's levels against the substrate's, from where a common vacuum level puts them."}, "search": ["the learned potential PET-MAD, with D3's dispersion, relaxed 32 placings of 2 pairs of endings, and has a work of separation of 0.93 J/m² for this one", "AlInP₂ ends, before relaxing and in one cell of its face, in InP, AlP at 2.0 Å", "AlInP₂'s indices are on its ordered cell's axes, and its (100) is the (110) face of its parent zincblende"], "other_endings": ["in the same DFT with AlInP₂ ending in AlP, InP at 2.0 Å, which ranks 0.05 J/m² behind: electron barrier 1.14 eV, hole barrier 1.05 eV, dipole −0.89 eV and work of separation 0.85 J/m², with a bare ionisation energy of 5.94 eV for AlInP₂ and In–P nearest across (its joined cell's furthest atom, of In, moved 1.66 Å; less sure, for a rearranged joined cell and a slab that may have changed form)"], "bonding": "shortest distance across 2.56 Å (In–P, the film's atom first); contacts within 1.17 times their covalent radii and 0.7 Å of both atoms' shortest: In–P 4.4 per nm² at 2.56–2.60 Å, In–In 5.3 per nm² at 2.85–3.22 Å", "structure": {"cell_A": [[-7.999, 5.688, 0.0], [-4.0, -11.376, 0.0], [0.0, 0.0, 46.08]], "symbols": "Al P In P Al P In P Al P In P Al P In P Al P In P Al P In P Al P In P Al P In P Al P In P Al P In P Al P In P Al P In P Al P In P Al P In P Al P In P Al P In P Al P In P Al P In P Al P In P Al P In P Al P In P Al P In P Al P In P Al P In P Al P In P In In In In In In In In In In In In In In In In In In In In In In In In In In In In In In In In In In In In In In In In In In In In In In In In In In In In In In In In In In In In", "substrate_atoms": 100, "positions_from_the_learned_potential_A": [[-6.0, -3.21, 7.77], [-8.0, -4.24, 7.1], [-8.0, -5.67, 9.22], [-6.0, -1.52, 9.39], [-6.0, -2.86, 11.37], [-8.0, -4.16, 11.31], [-8.0, -5.69, 13.34], [-6.0, -1.55, 13.34], [-6.0, -2.84, 15.34], [-8.0, -4.14, 15.34], [-8.0, -5.69, 17.34], [-6.0, -1.55, 17.34], [-6.0, -2.84, 19.34], [-8.0, -4.14, 19.34], [-7.99, -5.68, 21.36], [-6.01, -1.51, 21.3], [-6.0, -2.81, 23.27], [-8.01, -4.1, 23.36], [-8.01, -5.65, 25.39], [-5.98, -1.56, 25.25], [-6.0, 2.47, 7.77], [-8.0, 1.45, 7.1], [-8.0, 0.02, 9.22], [-6.0, 4.16, 9.39], [-6.0, 2.83, 11.37], [-8.0, 1.53, 11.31], [-8.0, -0.0, 13.34], [-6.0, 4.14, 13.34], [-6.0, 2.84, 15.34], [-8.0, 1.55, 15.34], [-8.0, -0.0, 17.34], [-6.0, 4.14, 17.34], [-6.0, 2.84, 19.34], [-8.0, 1.55, 19.34], [-8.02, 0.01, 21.36], [-6.01, 4.16, 21.31], [-6.0, 2.83, 23.26], [-8.0, 1.54, 23.39], [-7.97, -0.02, 25.44], [-5.95, 4.1, 25.22], [-2.0, -3.21, 7.77], [-4.0, -4.24, 7.1], [-4.0, -5.67, 9.22], [-2.0, -1.52, 9.39], [-2.0, -2.86, 11.37], [-4.0, -4.16, 11.31], [-4.0, -5.69, 13.34], [-2.0, -1.55, 13.34], [-2.0, -2.84, 15.34], [-4.0, -4.14, 15.34], [-4.0, -5.69, 17.34], [-2.0, -1.55, 17.34], [-2.0, -2.84, 19.34], [-4.0, -4.14, 19.34], [-4.01, -5.7, 21.33], [-1.98, -1.53, 21.29], [-2.01, -2.84, 23.25], [-4.02, -4.09, 23.27], [-4.01, -5.43, 25.43], [-2.09, -1.56, 25.21], [-6.0, -8.9, 7.77], [-4.0, 1.45, 7.1], [-4.0, 0.02, 9.22], [-6.0, -7.21, 9.39], [-6.0, -8.55, 11.37], [-4.0, 1.53, 11.31], [-4.0, -0.0, 13.34], [-6.0, -7.24, 13.34], [-6.0, -8.53, 15.34], [-4.0, 1.55, 15.34], [-4.0, -0.0, 17.34], [-6.0, -7.24, 17.34], [-6.0, -8.53, 19.34], [-4.0, 1.55, 19.34], [-3.98, 0.01, 21.35], [-6.0, -7.26, 21.35], [-5.96, -8.52, 23.38], [-3.98, 1.59, 23.35], [-4.06, 0.07, 25.37], [-5.94, -7.11, 25.3], [-10.0, -3.21, 7.77], [-4.0, -9.93, 7.1], [-4.0, -11.36, 9.22], [-10.0, -1.52, 9.39], [-10.0, -2.86, 11.37], [-4.0, -9.85, 11.31], [0.0, 0.0, 13.34], [-10.0, -1.55, 13.34], [-10.0, -2.84, 15.34], [-4.0, -9.83, 15.34], [0.0, 0.0, 17.34], [-10.0, -1.55, 17.34], [-10.0, -2.84, 19.34], [-4.0, -9.83, 19.34], [-4.0, -11.34, 21.38], [-10.01, -1.56, 21.31], [-10.04, -2.84, 23.3], [-4.0, -9.88, 23.48], [-8.01, 5.55, 25.51], [-10.08, -1.43, 25.18], [-7.61, -4.51, 38.98], [-5.7, -4.64, 36.27], [-6.8, -6.2, 33.62], [-7.69, -4.4, 30.95], [-8.33, -1.56, 28.91], [-7.95, -7.83, 38.98], [-6.04, -7.95, 36.27], [-3.13, 1.86, 33.62], [-8.23, -7.21, 29.23], [-7.96, -4.43, 27.96], [-4.28, 0.23, 38.98], [-2.37, 0.1, 36.27], [-3.46, -1.46, 33.62], [-4.36, 1.11, 30.91], [-5.64, 2.47, 27.17], [-4.61, -3.09, 38.98], [-2.7, -3.21, 36.27], [-3.8, -4.78, 33.62], [-4.48, -4.02, 30.85], [-3.89, -1.56, 29.24], [-4.95, -6.41, 38.98], [-3.04, -6.53, 36.27], [-4.13, -8.1, 33.62], [-5.68, -6.89, 30.8], [-5.49, -3.2, 27.22], [-5.28, -9.72, 38.98], [-11.37, -4.16, 36.27], [-0.46, -0.04, 33.62], [-5.3, -9.87, 31.01], [-5.53, -7.92, 27.72], [-1.61, -1.67, 38.98], [-7.7, 3.9, 36.27], [-8.8, 2.33, 33.62], [-1.56, -1.7, 31.06], [-3.19, 1.02, 28.03], [-1.95, -4.98, 38.98], [-8.04, 0.58, 36.27], [-9.13, -0.99, 33.62], [-9.37, 0.71, 30.99], [-2.49, -3.2, 27.15], [-10.28, -2.61, 38.98], [-8.37, -2.74, 36.27], [-9.46, -4.31, 33.62], [-10.42, -2.5, 31.07], [-3.37, -6.02, 28.8], [-10.61, -5.93, 38.98], [-8.7, -6.06, 36.27], [-5.8, 3.75, 33.62], [-10.61, -5.75, 30.74], [-10.42, -2.92, 27.2], [-6.95, 2.13, 38.98], [-5.04, 2.0, 36.27], [-6.13, 0.43, 33.62], [-6.84, 2.62, 30.4], [-4.18, -10.71, 28.24], [-7.28, -1.19, 38.98], [-5.37, -1.32, 36.27], [-6.46, -2.88, 33.62], [-6.37, -1.32, 31.04], [-8.11, 1.24, 28.05]], "relaxed_positions_A": [[-6.0, -3.21, 7.77], [-8.0, -4.24, 7.1], [-8.0, -5.67, 9.22], [-6.0, -1.52, 9.39], [-6.0, -2.86, 11.37], [-8.0, -4.16, 11.31], [-8.0, -5.69, 13.34], [-6.0, -1.55, 13.34], [-6.0, -2.84, 15.34], [-8.0, -4.14, 15.34], [-8.0, -5.69, 17.34], [-6.0, -1.55, 17.34], [-6.0, -2.84, 19.34], [-8.0, -4.14, 19.34], [-7.99, -5.67, 21.37], [-6.0, -1.51, 21.3], [-6.0, -2.8, 23.27], [-8.01, -4.1, 23.37], [-8.01, -5.65, 25.39], [-5.98, -1.55, 25.28], [-6.0, 2.47, 7.77], [-8.0, 1.45, 7.1], [-8.0, 0.02, 9.22], [-6.0, 4.16, 9.39], [-6.0, 2.83, 11.37], [-8.0, 1.53, 11.31], [-8.0, 0.0, 13.34], [-6.0, 4.14, 13.34], [-6.0, 2.84, 15.34], [-8.0, 1.55, 15.34], [-8.0, 0.0, 17.34], [-6.0, 4.14, 17.34], [-6.0, 2.84, 19.34], [-8.0, 1.55, 19.34], [-8.02, 0.02, 21.36], [-6.0, 4.17, 21.3], [-6.0, 2.84, 23.26], [-8.0, 1.54, 23.4], [-7.98, -0.01, 25.45], [-5.96, 4.11, 25.24], [-2.0, -3.21, 7.77], [-4.0, -4.24, 7.1], [-4.0, -5.67, 9.22], [-2.0, -1.52, 9.39], [-2.0, -2.86, 11.37], [-4.0, -4.16, 11.31], [-4.0, -5.69, 13.34], [-2.0, -1.55, 13.34], [-2.0, -2.84, 15.34], [-4.0, -4.14, 15.34], [-4.0, -5.69, 17.34], [-2.0, -1.55, 17.34], [-2.0, -2.84, 19.34], [-4.0, -4.14, 19.34], [-4.01, -5.7, 21.33], [-1.98, -1.52, 21.29], [-2.0, -2.84, 23.25], [-4.01, -4.09, 23.27], [-4.0, -5.42, 25.43], [-2.08, -1.55, 25.21], [-6.0, -8.9, 7.77], [-4.0, 1.45, 7.1], [-4.0, 0.02, 9.22], [-6.0, -7.21, 9.39], [-6.0, -8.55, 11.37], [-4.0, 1.53, 11.31], [-4.0, 0.0, 13.34], [-6.0, -7.24, 13.34], [-6.0, -8.53, 15.34], [-4.0, 1.55, 15.34], [-4.0, 0.0, 17.34], [-6.0, -7.24, 17.34], [-6.0, -8.53, 19.34], [-4.0, 1.55, 19.34], [-3.98, 0.02, 21.36], [-6.0, -7.25, 21.35], [-5.95, -8.51, 23.38], [-3.97, 1.6, 23.35], [-4.05, 0.08, 25.38], [-5.93, -7.1, 25.31], [-10.0, -3.21, 7.77], [-4.0, -9.93, 7.1], [-4.0, -11.36, 9.22], [-10.0, -1.52, 9.39], [-10.0, -2.86, 11.37], [-4.0, -9.85, 11.31], [0.0, 0.0, 13.34], [-10.0, -1.55, 13.34], [-10.0, -2.84, 15.34], [-4.0, -9.83, 15.34], [0.0, 0.0, 17.34], [-10.0, -1.55, 17.34], [-10.0, -2.84, 19.34], [-4.0, -9.83, 19.34], [-4.0, -11.34, 21.38], [-10.01, -1.55, 21.31], [-10.03, -2.83, 23.31], [-3.99, -9.87, 23.47], [-8.01, 5.58, 25.51], [-10.08, -1.43, 25.21], [-7.61, -4.5, 39.02], [-5.7, -4.63, 36.31], [-6.79, -6.19, 33.66], [-7.68, -4.36, 30.97], [-8.29, -1.62, 28.97], [-7.94, -7.82, 39.02], [-6.03, -7.94, 36.31], [-3.13, 1.87, 33.66], [-8.26, -7.26, 29.17], [-7.97, -4.48, 27.98], [-4.28, 0.24, 39.02], [-2.37, 0.11, 36.31], [-3.46, -1.45, 33.66], [-4.38, 1.16, 30.94], [-5.67, 2.43, 27.15], [-4.61, -3.08, 39.02], [-2.7, -3.2, 36.31], [-3.79, -4.77, 33.66], [-4.49, -4.05, 30.9], [-3.85, -1.6, 29.29], [-4.94, -6.39, 39.02], [-3.03, -6.52, 36.31], [-4.13, -8.09, 33.66], [-5.73, -6.86, 30.77], [-5.51, -3.2, 27.22], [-5.28, -9.71, 39.02], [-11.37, -4.15, 36.31], [-0.46, -0.03, 33.66], [-5.3, -9.83, 31.02], [-5.51, -7.96, 27.72], [-1.61, -1.65, 39.02], [-7.7, 3.91, 36.31], [-8.79, 2.34, 33.66], [-1.51, -1.65, 31.09], [-3.21, 1.0, 28.05], [-1.94, -4.97, 39.02], [-8.03, 0.59, 36.31], [-9.13, -0.98, 33.66], [-9.4, 0.74, 31.04], [-2.48, -3.21, 27.15], [-10.28, -2.6, 39.02], [-8.37, -2.73, 36.31], [-9.46, -4.29, 33.66], [-10.46, -2.51, 31.09], [-3.34, -6.0, 28.79], [-10.61, -5.92, 39.02], [-8.7, -6.05, 36.31], [-5.79, 3.76, 33.66], [-10.56, -5.76, 30.79], [-10.43, -2.93, 27.25], [-6.94, 2.14, 39.02], [-5.03, 2.01, 36.31], [-6.13, 0.45, 33.66], [-6.86, 2.65, 30.36], [-4.17, -10.76, 28.28], [-7.28, -1.18, 39.02], [-5.37, -1.31, 36.31], [-6.46, -2.87, 33.66], [-6.3, -1.31, 31.07], [-8.13, 1.19, 28.09]], "largest_force_eV_per_A": 0.047}, "notes_on_the_results": {"known_limit": "Against measurements of liquid metals on crystals with a gap, this method's works of separation did worse than predicting no change. They are those of ideal, clean faces, and can be many times the measured ones, above all on diamond, SiC and nitrides. ", "warnings": ["The joined cell has rearranged, moving an atom of In in In by 2.4 Å, and another search could end elsewhere.", "The crystals have begun to react or mix, and the values include that. These atoms have lost at least half of their shortest bonds to their own crystal, and are bonded to the other: 1 In of In (from In to P).", "The calculated cell of In differs in shape from its measured one by over 5%, so the fit and the strains may not be the real crystal's.", "In the joined cell, through much of the slab of In, some distances between neighbours have changed by about 0.6 Å beyond any strain, so it may no longer have the structure that is named."]}, "run_times": ["structure search with the learned potential PET-MAD and D3 (160 atoms): 347 s on 16 vCPUs (AMD EPYC).", "r²SCAN+rVV10 potentials and edges of a bulk crystal in our DFT code (4 atoms): 5 s on 16 vCPUs (AMD EPYC).", "HSE06 band edges of a bulk crystal in our DFT code (4 atoms): 7 s on 16 vCPUs (AMD EPYC).", "r²SCAN+rVV10 relaxation of a slab in our DFT code, 5 runs (60 to 160 atoms): 37 to 304 s each on 16 vCPUs (AMD EPYC, Intel Xeon).", "r²SCAN+rVV10 single point of a slab in our DFT code, 2 runs (160 atoms): 155 to 355 s each on 60 vCPUs (AMD EPYC, Intel Xeon).", "r²SCAN+rVV10 single point of a slab in our DFT code, 3 runs (60 to 100 atoms): 118 to 224 s each on 16 vCPUs (Intel Xeon)."]}